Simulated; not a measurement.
{"formula": "Cs3BiO3", "space_group": "P2_13", "property": "dielectric response", "method": {"name": "r²SCAN perturbation theory for the field, and r²SCAN+rVV10 finite displacements for the vibrations, at 0 K", "program": "dft", "known_error": "In our tests of r²SCAN on salts of Pb or Bi, without spin–orbit coupling, the static permittivity was typically 17% from the measured one and up to 68% (12 crystals), and no electronic permittivity under 10 was compared with a measurement."}, "notes": ["The indices and the reflectance, at normal incidence, hold well below the gap and above the vibrations, and the polarisability is by Clausius and Mossotti's relation.", "Tensors have x along a and y in the plane of a and b, and a Born tensor is that of the atom at its site's listed position, with a row for each direction of the field. An element's sites are numbered in the structure's order.", "The listed frequencies are harmonic, at Γ and transverse, with each degenerate set given once. Stability away from Γ wasn't calculated.", "The static permittivity is for a cell that keeps its shape, so it leaves out any part from a piezoelectric strain.", "The remaining notes are on the crystal's structure and ground state.", "Without spin–orbit coupling, a wide gap in r²SCAN+rVV10 of an oxide of Bi is typically within about 10% of the measured edge of absorption."], "caution": "The crystal's structure or ground state is in some doubt; see the notes after the results.", "structure": {"cell": {"a": 9.126}, "sites": [["Cs", "4a", 0.0289, 0.0289, 0.0289], ["Cs", "4a", 0.532, 0.532, 0.532], ["Cs", "4a", 0.7716, 0.7716, 0.7716], ["Bi", "4a", 0.2607, 0.2607, 0.2607], ["O", "12b", 0.0385, 0.255, 0.2979]], "relaxed_in": "r²SCAN+rVV10", "starting_structure": "a calculated one from the Materials Project"}, "values": {"static_permittivity": 8.3, "electronic_permittivity": 3.38, "ionic_permittivity": 4.92, "refractive_index": 1.84, "principal_refractive_indices": [1.839, 1.839, 1.839], "birefringence": 0.0, "reflectance_below_the_gap": 0.087, "electronic_polarisability_Å3_per_formula_unit": 20.1, "static_permittivity_tensor": [[8.3, 0, 0], [0, 8.3, 0], [0, 0, 8.3]], "electronic_permittivity_tensor": [[3.38, 0, 0], [0, 3.38, 0], [0, 0, 3.38]], "born_charges_e": [{"site": "Cs1", "mean": 1.29, "tensor": [[1.29, 0.03, -0.01], [-0.01, 1.29, 0.03], [0.03, -0.01, 1.29]]}, {"site": "Cs2", "mean": 1.26, "tensor": [[1.26, -0.16, -0.14], [-0.14, 1.26, -0.16], [-0.16, -0.14, 1.26]]}, {"site": "Cs3", "mean": 1.46, "tensor": [[1.46, 0.03, -0.05], [-0.05, 1.46, 0.03], [0.03, -0.05, 1.46]]}, {"site": "Bi", "mean": 1.89, "tensor": [[1.89, -0.31, -0.33], [-0.33, 1.89, -0.31], [-0.31, -0.33, 1.89]]}, {"site": "O", "mean": -1.97, "tensor": [[-2.84, 0.01, 0.14], [0.34, -1.55, -0.05], [0.46, -0.01, -1.5]]}], "infrared_active_frequencies_cm-1": [43, 48, 51, 58, 63, 71, 73, 82, 84, 95, 102, 135, 146, 159, 247, 283, 285, 521, 535, 599], "permittivity_that_each_adds": [0.09, 0.0, 0.07, 0.05, 0.05, 0.67, 0.04, 0.14, 0.33, 0.87, 0.1, 1.13, 0.18, 0.09, 0.39, 0.04, 0.18, 0.37, 0.08, 0.05], "other_optical_frequencies_cm-1": [36, 47, 51, 52, 63, 71, 97, 100, 142, 145, 246, 259, 512, 596], "highest_polar_longitudinal_frequency_cm-1": 607}, "ground_state": {"method": "r²SCAN+rVV10", "program": "dft", "energy_above_hull_meV_per_atom": 0, "magnetic_order": "none"}, "notes_on_the_results": {"notes": ["Of the 4.92 that the ions add to the mean permittivity, 1.13 comes from the vibration at 135 cm⁻¹ (kinetic energy 89% O), 0.87 from that at 95 cm⁻¹ (64% Cs and 31% Bi) and 0.67 from that at 71 cm⁻¹ (94% Cs). The polar vibrations' mean frequency, weighted by what each adds and taken over inverse squares, is 104 cm⁻¹. That leaves out those under 51 cm⁻¹, which together add only 0.09.", "The lowest optical vibration's kinetic energy is 55% Cs and 39% Bi, and the highest one's 95% O.", "The remaining notes are on the crystal's structure and ground state.", "Learned potentials relaxed some other structures of this formula and put them higher, and DFT didn't calculate them, so one may still be lower."]}, "run_times": {"this_property": ["r²SCAN+rVV10 finite-difference Γ-point phonons with their ground state (28 atoms, 3×3×3 k-mesh): 2.9 min on 16 vCPUs (AMD EPYC).", "r²SCAN DFPT permittivity and Born charges with their ground state (28 atoms, 3×3×3 k-mesh, further k-points of its own for the field's response): 28 s on 16 vCPUs (AMD EPYC).", "Together these used 53 vCPU-minutes."]}}